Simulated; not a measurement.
{"formula": "AgZnF5", "space_group": "P-1", "property": "electronic permittivity and Born charges", "method": {"name": "HSE06 perturbation theory, with the ions held, on the structure from r²SCAN", "program": "dft", "known_error": "In our tests of HSE06 on 19 crystals without moments, the electronic permittivity was typically 2% from the measured one, and at worst 35% too low."}, "notes": ["The indices and the reflectance, at normal incidence, hold well below the gap and above the vibrations, and the polarisability is by Clausius and Mossotti's relation. A single permittivity is a mean over directions, and the single index and the reflectance follow from the mean electronic permittivity. The principal indices are listed lowest first, and the birefringence is their spread.", "Tensors have x along a and y in the plane of a and b, and a Born tensor is that of the atom at its site's listed position, with a row for each direction of the field. An element's sites are numbered in the structure's order.", "The structure's stability wasn't tested in HSE06."], "caution": "Some of these results are doubtful; see the notes after them.", "structure": {"cell": {"a": 4.938, "b": 5.508, "c": 7.751, "alpha": 106.12, "beta": 96.92, "gamma": 106.18}, "sites": [["Ag", "1a", 0, 0, 0], ["Ag", "1g", 0, 0.5, 0.5], ["Zn", "2i", 0.4619, 0.2866, 0.7805], ["F", "2i", 0.1411, 0.9766, 0.7017], ["F", "2i", 0.2227, 0.5086, 0.7252], ["F", "2i", 0.307, 0.9038, 0.1156], ["F", "2i", 0.2788, 0.3635, 0.0364], ["F", "2i", 0.3525, 0.6646, 0.4246]], "relaxed_in": "r²SCAN", "starting_structure": "a calculated one from the Materials Project"}, "values": {"electronic_permittivity": 3.41, "refractive_index": 1.85, "principal_refractive_indices": [1.578, 1.857, 2.069], "birefringence": 0.491, "reflectance_below_the_gap": 0.088, "electronic_polarisability_Å3_per_formula_unit": 10.1, "electronic_permittivity_tensor": [[3.82, -0.06, 0.65], [-0.06, 3.38, -0.47], [0.65, -0.47, 3.03]], "born_charges_e": [{"site": "Ag1", "mean": 2.66, "tensor": [[2.86, 0.23, -0.04], [-0.22, 3.03, -0.43], [0.52, -0.04, 2.09]]}, {"site": "Ag2", "mean": 2.56, "tensor": [[2.63, 0.49, 0.99], [0.46, 2.12, -0.37], [-0.06, -0.32, 2.94]]}, {"site": "Zn", "mean": 2.63, "tensor": [[2.82, -0.19, -0.17], [0.14, 2.73, -0.29], [0.32, -0.47, 2.35]]}, {"site": "F1", "mean": -1.19, "tensor": [[-1.17, -0.42, 0.02], [-0.18, -1.22, -0.12], [-0.02, -0.13, -1.17]]}, {"site": "F2", "mean": -1.02, "tensor": [[-1.12, 0.57, -0.73], [0.4, -0.7, 0.35], [-0.65, 0.44, -1.25]]}, {"site": "F3", "mean": -0.9, "tensor": [[-1.25, 0.54, -0.34], [0.73, -0.8, 0.39], [-0.46, 0.31, -0.65]]}, {"site": "F4", "mean": -1.17, "tensor": [[-0.82, -0.36, 0.33], [-0.67, -1.74, -0.19], [-0.03, -0.35, -0.95]]}, {"site": "F5", "mean": -0.97, "tensor": [[-1.21, -0.5, 0.41], [-0.53, -0.85, 0.27], [0.61, 0.37, -0.85]]}]}, "ground_state": {"method": "r²SCAN", "program": "dft", "energy_above_hull_meV_per_atom": 67, "magnetic_order": "none"}, "notes_on_the_results": {"notes": ["Where the gap without exact exchange is narrow or closed, as it is here, HSE06's electronic permittivity can be far off.", "The remaining notes are on the crystal's structure and ground state.", "The crystal's relaxation moved far from the starting structure.", "In r²SCAN, a gap as narrow as this crystal's is often half the real one, or less."]}, "run_times": {"this_property": ["HSE06 single point (14 atoms, 48 k-points): 35 s on 16 vCPUs (Intel Xeon).", "HSE06 DFPT permittivity and Born charges with their ground state (14 atoms, 48 k-points, further k-points of its own for the field's response): 3.3 min on 16 vCPUs (Intel Xeon).", "Together these used 62 vCPU-minutes."]}}